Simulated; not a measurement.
{"formula": "Zr5Ge4", "space_group": "P6_3/mcm", "property": "relaxed structure and formation energy", "method": {"name": "r²SCAN", "program": "dft", "known_error": "On alloys and other crystals with few anions or none in our tests, it missed measured formation enthalpies by 0.05 eV per atom and volumes by 1.5% on average. Its competing phases and elements may have used any of our builds. Put on one zero, their energies agreed within 0.13 meV per atom in nine of ten, but about one magnetic run in fifty ended in another state."}, "notes": ["A learned potential took the relaxation's first steps, and DFT finished it. No distortion of lower symmetry was looked for, except any that an order of spins or orbitals brings, so the crystal may be unstable against one.", "The hull is built from a list of measured and predicted phases of these elements, in the same method. Most of those were relaxed by a learned potential and then loosely by DFT, which in a few left the potential's cell as it was.", "In our tests the cohesive energies of 22 transition metals missed by 0.4 eV per atom on average, and a compound carries its elements' errors in proportion.", "The states at the Fermi level are averaged over about 0.1 eV.", "A label such as Zr1 counts that element's sites, in the structure's order.", "The formation energy is relative to ω-Zr (lower in r²SCAN than its usual form) and diamond Ge."], "values": {"formation_energy_eV_per_atom": -0.885, "energy_above_hull_meV_per_atom": 36, "cohesive_energy_eV_per_atom": 5.77, "band_gap_eV": 0.0, "states_at_fermi_level_per_eV_per_atom": 0.42, "unenhanced_sommerfeld_coefficient_mJ_per_K2_per_mol_of_atoms": 1.0, "density_g_per_cm3": 7.22, "volume_Å3_per_atom": 19.08, "magnetic_order": "none", "dimensions_of_bonding": 3, "is_polar": false, "nearest_neighbours_Å": {"Zr–Ge": 2.68, "Zr–Zr": 2.86}, "neighbours": {"Zr1": "8 Zr (2 at 2.86 and 6 at 3.38 Å) and 6 Ge at 2.94 Å", "Zr2": "7 Ge at 2.68 to 3.03 Å and 8 Zr (4 at 3.38 and 4 at 3.65 Å)", "Ge1": "6 Zr at 2.68 Å and 2 Ge at 2.86 Å", "Ge2": "9 Zr at 2.81 to 3.03 Å"}, "lowest_mixture_of_other_formulas": [{"formula": "Zr3Ge2", "space_group": "P4/mbm", "share_of_atoms": 0.556, "formation_energy_eV_per_atom": -0.894, "structure_is_by_analogy": true}, {"formula": "ZrGe", "space_group": "Pnma", "share_of_atoms": 0.444, "formation_energy_eV_per_atom": -0.875, "structure_is_from": "the Materials Project"}], "energy_above_that_mixture_meV_per_atom": 1}, "structure": {"cell": {"a": 8.328, "c": 5.718}, "sites": [["Zr", "4d", "1/3", "2/3", 0], ["Zr", "6g", 0.2717, 0, 0.25], ["Ge", "2b", 0, 0, 0], ["Ge", "6g", 0.6089, 0, 0.25]], "relaxed_in": "r²SCAN", "before_relaxation": {"source": "a calculated one from the Open Quantum Materials Database", "space_group": "P6_3/mcm", "cell": {"a": 8.354, "c": 5.732}, "sites": [["Zr", "4d", "1/3", "2/3", 0], ["Zr", "6g", 0.2728, 0, 0.25], ["Ge", "2b", 0, 0, 0], ["Ge", "6g", 0.6097, 0, 0.25]]}}, "notes_on_the_results": {"notes": ["The crystal lies 36 meV per atom above another structure of this formula, one from the Materials Project in space group P4_12_12. That structure has a formation energy of −0.921 eV per atom and 19.3 Å³ per atom, and is listed with 36 atoms in its primitive cell. On its own mesh of k-points, that structure's gap is zero in r²SCAN. The Materials Project or the COD lists a sample in that space group.", "The relaxed crystal is itself among the listed phases, one built by analogy with a form of Zr₅Sn₄.", "No lower state came from starting with parallel or opposed spins. The first, coarse run had moments, which died in the relaxation."]}, "run_times": {"relaxation_and_ground_state": ["The learned potential PET-MAD, first guess at the structure, which DFT may not use (18 atoms): 8 s on 4 vCPUs (AMD EPYC).", "r²SCAN single point, 4 runs (18 atoms): from 12 s (6×6×6 k-mesh, light settings) to 34 s (324 k-points) on 4 vCPUs (Intel Xeon), summing to 93 s.", "r²SCAN single point, 8 runs (spin-polarised, light settings): from 7 s (18 atoms, 150 k-points) to 51 s (36 atoms, 108 k-points) on 16 vCPUs, summing to 2.9 min.", "r²SCAN relaxation, 2 runs (18 atoms, 175 k-points, spin-polarised, 5 steps): 36 to 41 s each on 16 vCPUs (Intel Xeon).", "r²SCAN single point with band energies (18 atoms, 175 k-points, bands at 78 k-points): 21 s on 16 vCPUs (Intel Xeon).", "Together these used 79 vCPU-minutes."]}}